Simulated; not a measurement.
{"material": "amorphous SiO₂/largely crystalline HfO₂ with an oxide layer of 75% Al and 25% W", "family": "dipole layers between amorphous silica and largely crystalline hafnia", "design": {"dopant": "W", "codopant": "Al", "share": 75}, "added_cations_1e14_per_cm2": {"Al": 5.44, "W": 1.81}, "method": "Learned potentials made this structure. NEP89 quenched the two films, and PET-MAD relaxed them, and then, with every mass set to 25 u, melted the middle of the stack at 5000 K, held it at 3200 K for 4.5 ps, cooled it to 1400 K in 9 ps and then to 100 K, and relaxed it. r²SCAN at 500 eV (PAW, Γ point, dipole correction) then relaxed it for up to 12 steps, towards 0.12 eV/Å. Atoms tagged 0 stayed where the potentials put them, and those tagged 2 moved as one body. The undoped stacks' and crystalline oxides' values were calculated beforehand in the DFT code, with the same PAW files. A threshold shift is the vacuum step of a blank, which is the same stack with a layer of HfO₂, less this stack's.", "check_against_measurements": "This method missed its check: for six elements, differences between mean shifts were 0.32 V off, where 0.25 was allowed and predicting no change gives 0.44. That supports a large change's direction, and not its size. The other quantities are unchecked. Measured with Al alone, in other stacks: +40 mV for each 10¹⁴/cm² (Suarez-Segovia et al., IEEE Electron Device Letters), and +0.12 V for 0.56 nm of its oxide (Zheng et al., IEEE Transactions on Electron Devices, 2022). No measured shift was compared for W.", "limits": "There is no silicon channel, gate metal or fixed charge, and the layer was put at the interface by hand. The potentials have no explicit long-range electrostatics. PET-MAD's energies favour large dipoles more than r²SCAN's do, so it probably exaggerates differences between layers. The slab's free faces can set its gap. The melt's height is fixed by an assumed volume for each oxide, which the added thickness mostly repeats.", "note": "This is one small glass. Its step scatters from glass to glass by 0.6 to 1.2 V, depending on the layer, so only the mean of many is a prediction. A state's shares are as the DFT code divides it among the atoms, and another division would give other shares.", "zero_of_the_shifts": "The blank only adds HfO₂ to HfO₂, which should shift nothing, yet its vacuum step lies 0.26 ± 0.05 V from that of the stack with no layer, for an unknown cause. So the zero of these shifts is unsure by about that much, and those from the blank were mostly more negative than the measured ones.", "threshold_shift_of_all_cells_V": {"mean": 0.065, "standard_error": 0.077, "cells": 125, "mean_from_the_stack_with_no_layer": 0.329}, "r2SCAN": {"vacuum_step_hafnia_less_silica_eV": -1.826, "slab_gap_eV": 3.905, "highest_filled_state_shares": {"Si": 0.02, "O": 0.95, "Hf": 0.03, "Al": 0.01, "W": 0.0}, "lowest_empty_state_shares": {"Si": 0.03, "O": 0.39, "Hf": 0.0, "Al": 0.02, "W": 0.56}, "threshold_shift_V": 0.221, "largest_force_left_eV_per_angstrom": 0.073, "dopants": {"Al": {"effective_coordination_number": 3.9, "oxygen_bond_angstrom": 1.764, "share_of_its_oxygens_on_Si": 0.52, "share_of_its_oxygens_on_Hf": 0.29}, "W": {"effective_coordination_number": 4.39, "oxygen_bond_angstrom": 1.808, "share_of_its_oxygens_on_Si": 0.33, "share_of_its_oxygens_on_Hf": 0.0}}, "Si_O_Si_bridges": 40, "oxygens_on_one_Si": 16, "O_O_bonds": 0}, "structure_from_the_learned_potentials": {"cell_angstrom": [10.5, 10.5, 29.0], "elements": "Si Si O O Si O O Si O Si Si Si O O O O Si Si O O O O Si O O O O O Si O Si O O O O O Si O Si O Si O O O O O O O O O Si O Si Si Si Si O Si O O O O O Si Si O O O O O O Si O Hf O Hf O O O O O O O O O Hf O Hf Hf O O O O O O Hf Hf O Hf Hf O O O O O O Hf Hf O Hf Hf Hf O O Hf O Hf O O Hf O Hf O O Hf Hf O Hf O O O O O O Hf O O O O Hf O Hf O O O O Al Al O Al Al W O Al O O O O O O O O O Al W O O", "tags": "01100001000110100010110101011010010101101011100000010111000111101101010122212111112121121221121211112112222111212221222222221211222111221122111111111111111111111111111", "positions_angstrom": [[4.136, 7.156, 6.287], [8.759, 0.348, 10.349], [7.847, 1.666, 10.629], [8.192, 3.64, 8.605], [0.783, 10.255, 5.939], [3.46, 0.611, 8.971], [5.888, 6.121, 8.505], [3.913, 6.656, 11.632], [10.328, 5.417, 7.883], [1.398, 2.364, 6.432], [1.23, 7.497, 5.858], [7.726, 7.502, 16.171], [8.249, 9.337, 10.612], [1.045, 3.868, 6.008], [1.881, 3.901, 9.292], [9.166, 0.664, 8.804], [3.33, 0.616, 7.363], [4.938, 7.411, 8.902], [8.517, 6.084, 15.951], [4.761, 0.127, 6.824], [4.276, 0.95, 14.21], [6.821, 5.29, 14.018], [5.347, 4.935, 7.483], [3.532, 0.602, 11.725], [4.253, 4.158, 8.392], [10.011, 0.34, 11.465], [7.31, 9.97, 7.04], [1.299, 6.584, 9.851], [8.928, 7.847, 10.794], [4.71, 5.647, 6.168], [8.395, 3.166, 10.149], [0.608, 2.029, 7.813], [0.932, 1.259, 5.303], [1.53, 1.554, 10.296], [3.703, 7.352, 7.845], [3.708, 5.21, 10.88], [5.804, 9.42, 7.108], [3.922, 2.716, 10.458], [8.16, 4.875, 14.968], [8.168, 1.87, 6.658], [0.827, 2.664, 9.343], [9.794, 10.191, 6.535], [8.627, 0.516, 13.928], [7.774, 4.17, 11.211], [2.436, 7.16, 12.112], [0.265, 6.257, 5.414], [1.03, 7.616, 7.487], [5.348, 8.243, 6.04], [2.071, 10.156, 6.957], [5.714, 8.797, 8.612], [7.937, 3.423, 7.031], [10.022, 3.08, 10.181], [8.584, 0.428, 7.282], [3.131, 1.322, 10.346], [3.43, 4.084, 9.767], [1.037, 6.66, 11.458], [6.418, 3.913, 6.855], [10.377, 4.962, 6.321], [2.784, 7.264, 5.43], [4.51, 7.563, 10.437], [10.331, 7.752, 11.659], [0.683, 5.185, 11.972], [5.898, 9.534, 14.553], [0.256, 6.779, 8.652], [3.206, 1.346, 13.131], [1.874, 5.421, 18.161], [2.973, 2.084, 6.734], [9.391, 7.423, 9.272], [0.846, 8.879, 5.088], [7.875, 6.913, 11.551], [8.918, 4.305, 6.076], [4.483, 10.09, 15.092], [3.536, 0.319, 23.848], [10.155, 7.317, 22.385], [6.022, 2.067, 22.085], [8.517, 5.566, 19.794], [6.019, 5.566, 22.092], [4.638, 7.233, 20.256], [9.61, 2.066, 17.962], [7.342, 3.757, 20.187], [7.123, 5.424, 18.293], [1.08, 7.723, 16.378], [0.77, 9.065, 22.093], [9.873, 5.492, 18.273], [0.768, 5.568, 22.098], [0.641, 7.168, 18.154], [2.103, 3.877, 20.136], [2.242, 2.068, 23.477], [5.798, 0.532, 18.099], [8.784, 3.816, 23.853], [8.745, 2.072, 21.889], [4.629, 5.539, 18.302], [9.872, 0.438, 20.212], [3.498, 2.074, 21.893], [5.122, 9.023, 18.48], [10.155, 3.817, 22.382], [3.205, 2.044, 19.762], [4.62, 2.23, 18.354], [0.693, 3.882, 18.685], [8.448, 1.982, 19.807], [6.02, 9.066, 22.09], [10.202, 9.055, 18.425], [9.864, 3.721, 20.21], [3.496, 9.065, 21.896], [3.533, 3.816, 23.851], [8.742, 5.566, 21.897], [2.241, 5.566, 23.482], [3.594, 9.092, 19.816], [4.893, 6.66, 12.892], [8.652, 8.951, 19.709], [2.241, 9.065, 23.48], [0.61, 0.431, 18.278], [8.784, 0.32, 23.843], [8.782, 7.317, 23.855], [7.49, 9.065, 23.478], [9.891, 7.234, 20.218], [10.158, 0.317, 22.376], [6.343, 3.816, 23.903], [3.493, 5.566, 21.895], [7.492, 2.068, 23.473], [3.532, 7.316, 23.85], [4.908, 0.318, 22.379], [6.345, 0.319, 23.903], [1.093, 3.815, 23.909], [3.213, 5.635, 19.734], [7.49, 5.566, 23.48], [7.328, 7.335, 20.043], [5.868, 3.892, 18.787], [1.095, 0.318, 23.903], [1.092, 7.319, 23.913], [6.342, 7.317, 23.905], [1.227, 4.48, 14.629], [4.662, 0.418, 20.203], [2.236, 0.07, 19.49], [4.904, 3.816, 22.378], [8.744, 9.063, 21.895], [7.083, 2.362, 18.117], [2.247, 7.581, 19.397], [0.77, 2.069, 22.09], [4.905, 7.315, 22.379], [4.673, 0.164, 16.588], [5.969, 7.153, 18.522], [6.113, 7.08, 16.009], [4.573, 3.869, 20.304], [1.131, 0.007, 16.516], [7.732, 8.068, 17.711], [8.217, 2.11, 16.774], [5.412, 6.354, 14.518], [3.325, 3.038, 13.212], [0.133, 4.189, 13.243], [1.493, 9.161, 15.447], [10.308, 0.642, 13.237], [3.044, 2.927, 16.064], [7.502, 10.069, 14.957], [3.192, 9.138, 14.961], [4.118, 5.306, 15.123], [8.318, 8.555, 15.157], [0.368, 9.617, 14.055], [9.096, 4.969, 13.61], [8.187, 3.447, 15.671], [10.198, 2.506, 13.264], [1.703, 2.195, 18.342], [1.676, 1.081, 13.453], [7.781, 5.417, 12.378], [2.956, 3.985, 14.753], [7.446, 0.15, 19.438], [7.455, 0.57, 16.432]]}, "structure_after_r2SCAN": {"cell_angstrom": [10.5, 10.5, 29.0], "elements": "Si Si O O Si O O Si O Si Si Si O O O O Si Si O O O O Si O O O O O Si O Si O O O O O Si O Si O Si O O O O O O O O O Si O Si Si Si Si O Si O O O O O Si Si O O O O O O Si O Hf O Hf O O O O O O O O O Hf O Hf Hf O O O O O O Hf Hf O Hf Hf O O O O O O Hf Hf O Hf Hf Hf O O Hf O Hf O O Hf O Hf O O Hf Hf O Hf O O O O O O Hf O O O O Hf O Hf O O O O Al Al O Al Al W O Al O O O O O O O O O Al W O O", "tags": "01100001000110100010110101011010010101101011100000010111000111101101010122212111112121121221121211112112222111212221222222221211222111221122111111111111111111111111111", "positions_angstrom": [[4.136, 7.156, 6.287], [8.728, 0.333, 10.333], [7.819, 1.651, 10.611], [8.192, 3.64, 8.605], [0.783, 10.255, 5.939], [3.46, 0.611, 8.971], [5.888, 6.121, 8.505], [3.862, 6.658, 11.609], [10.328, 5.417, 7.883], [1.398, 2.364, 6.432], [1.23, 7.497, 5.858], [7.608, 7.44, 16.131], [8.217, 9.326, 10.598], [1.045, 3.868, 6.008], [1.87, 3.896, 9.287], [9.166, 0.664, 8.804], [3.33, 0.616, 7.363], [4.938, 7.411, 8.902], [8.412, 6.032, 15.913], [4.761, 0.127, 6.824], [4.171, 0.896, 14.219], [6.736, 5.256, 13.976], [5.347, 4.935, 7.483], [3.5, 0.582, 11.717], [4.253, 4.158, 8.392], [9.986, 0.329, 11.436], [7.31, 9.97, 7.04], [1.278, 6.569, 9.861], [8.902, 7.836, 10.777], [4.71, 5.647, 6.168], [8.383, 3.15, 10.142], [0.608, 2.029, 7.813], [0.932, 1.259, 5.303], [1.522, 1.551, 10.293], [3.703, 7.352, 7.845], [3.672, 5.204, 10.879], [5.804, 9.42, 7.108], [3.909, 2.712, 10.459], [8.057, 4.82, 14.93], [8.168, 1.87, 6.658], [0.819, 2.66, 9.343], [9.794, 10.191, 6.535], [8.518, 0.452, 13.863], [7.754, 4.148, 11.204], [2.392, 7.151, 12.114], [0.265, 6.257, 5.414], [1.03, 7.616, 7.487], [5.348, 8.243, 6.04], [2.071, 10.156, 6.957], [5.714, 8.797, 8.612], [7.937, 3.423, 7.031], [10.011, 3.064, 10.184], [8.584, 0.428, 7.282], [3.12, 1.317, 10.343], [3.419, 4.078, 9.761], [0.994, 6.648, 11.463], [6.418, 3.913, 6.855], [10.377, 4.962, 6.321], [2.784, 7.264, 5.43], [4.464, 7.565, 10.42], [10.294, 7.744, 11.655], [0.627, 5.18, 11.99], [5.768, 9.433, 14.416], [0.256, 6.779, 8.652], [3.12, 1.294, 13.121], [1.73, 5.262, 18.048], [2.973, 2.084, 6.734], [9.386, 7.428, 9.26], [0.846, 8.879, 5.088], [7.845, 6.899, 11.531], [8.918, 4.305, 6.076], [4.359, 9.969, 14.994], [3.342, 0.159, 23.753], [9.962, 7.157, 22.289], [5.828, 1.908, 21.989], [8.361, 5.416, 19.699], [5.825, 5.406, 21.996], [4.463, 7.075, 20.165], [9.454, 1.896, 17.849], [7.16, 3.603, 20.113], [6.973, 5.281, 18.209], [0.983, 7.606, 16.281], [0.576, 8.905, 21.997], [9.727, 5.346, 18.192], [0.574, 5.408, 22.002], [0.499, 7.022, 18.037], [1.923, 3.736, 20.047], [2.049, 1.908, 23.381], [5.654, 0.383, 18.008], [8.59, 3.656, 23.758], [8.551, 1.912, 21.793], [4.478, 5.393, 18.216], [9.704, 0.287, 20.115], [3.304, 1.914, 21.797], [4.979, 8.874, 18.418], [9.961, 3.657, 22.286], [3.044, 1.888, 19.666], [4.477, 2.064, 18.279], [0.548, 3.734, 18.597], [8.294, 1.836, 19.709], [5.826, 8.906, 21.994], [10.064, 8.901, 18.328], [9.688, 3.554, 20.105], [3.302, 8.905, 21.8], [3.34, 3.657, 23.755], [8.548, 5.406, 21.801], [2.047, 5.406, 23.386], [3.429, 8.94, 19.723], [4.855, 6.665, 12.854], [8.5, 8.798, 19.6], [2.047, 8.906, 23.384], [0.452, 0.282, 18.17], [8.59, 0.16, 23.748], [8.589, 7.157, 23.759], [7.296, 8.905, 23.382], [9.725, 7.084, 20.124], [9.964, 0.157, 22.28], [6.149, 3.656, 23.807], [3.299, 5.406, 21.799], [7.298, 1.908, 23.378], [3.339, 7.156, 23.754], [4.714, 0.158, 22.283], [6.151, 0.159, 23.807], [0.899, 3.655, 23.813], [3.048, 5.482, 19.628], [7.296, 5.406, 23.384], [7.165, 7.179, 19.966], [5.713, 3.744, 18.71], [0.901, 0.158, 23.807], [0.899, 7.159, 23.817], [6.148, 7.158, 23.81], [1.127, 4.416, 14.632], [4.483, 0.26, 20.124], [2.076, -0.091, 19.375], [4.711, 3.657, 22.282], [8.55, 8.903, 21.799], [6.941, 2.233, 18.028], [2.091, 7.432, 19.281], [0.576, 1.909, 21.994], [4.711, 7.155, 22.283], [4.531, -0.044, 16.519], [5.81, 7.01, 18.448], [5.998, 7.015, 15.977], [4.387, 3.713, 20.203], [0.993, -0.112, 16.408], [7.605, 7.975, 17.677], [8.06, 2.003, 16.676], [5.323, 6.314, 14.468], [3.226, 2.989, 13.206], [0.052, 4.152, 13.226], [1.374, 9.047, 15.342], [10.22, 0.596, 13.219], [2.978, 2.88, 16.056], [7.361, 9.989, 14.846], [3.064, 9.03, 14.83], [4.023, 5.265, 15.046], [8.192, 8.497, 15.12], [0.259, 9.528, 13.963], [9.018, 4.924, 13.596], [8.051, 3.387, 15.624], [10.126, 2.462, 13.257], [1.55, 2.045, 18.255], [1.597, 1.009, 13.436], [7.725, 5.404, 12.352], [2.859, 3.932, 14.74], [7.292, 0.002, 19.336], [7.27, 0.482, 16.318]]}, "run_times": ["melt and quench of 2 cells with the learned potential PET-MAD, 64 runs (167 atoms): 2,477 to 5,431 s each on 4 vCPUs (AMD EPYC, Intel Xeon).", "r²SCAN relaxation, 128 runs (167 atoms): 90 to 1,024 s each on 16 vCPUs (AMD EPYC, Intel Xeon).", "HSE06 single point, 4 runs (167 atoms): 403 to 511 s each on 16 vCPUs (AMD EPYC)."]}